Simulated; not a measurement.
{"formula": "SiPN3", "space_group": "P2_1", "property": "infrared spectrum", "method": {"name": "r²SCAN, from the harmonic vibrations at Γ and the Born charges", "program": "dft", "known_error": "In our tests of r²SCAN on 200 measured infrared and Raman lines of 41 crystals, half of the frequencies were within 1.6% and nine in ten within 7%, soft ones worst, but no intensity was compared with a measurement."}, "notes": ["By symmetry, the optical modes are 14A + 13B, seen in both Raman and infrared spectra.", "Only a few kinds of bond are examined in naming a mode's motion, so it may also stretch others.", "The lines are at their harmonic, transverse frequencies. Stability away from Γ wasn't calculated. Intensities are areas, averaged over directions and for a mole of the formula as it's written. A relative one has the largest as 100. Brackets give the direction of the field that is absorbed. Only the main shares of the kinetic energy are given.", "The remaining notes are on the crystal's structure and ground state.", "The gap in r²SCAN is typically 20 to 30% too narrow, by our tests."], "caution": "Some of these results are doubtful; see the notes after them.", "structure": {"cell": {"a": 5.252, "b": 4.674, "c": 5.253, "beta": 119.66}, "sites": [["Si", "2a", 0.1746, 0, 0.1754], ["P", "2a", 0.4921, 0.4924, 0.1643], ["N", "2a", 0.1667, 0.3537, 0.0698], ["N", "2a", 0.273, 0.9318, 0.5176], ["N", "2a", 0.4145, 0.8385, 0.0685]], "relaxed_in": "r²SCAN", "starting_structure": "a calculated one from the Materials Project"}, "values": {"infrared_active_lines": 27, "strongest_line_cm-1": 1328, "its_intensity_km_per_mol": 1583, "total_intensity_km_per_mol": 7251, "highest_polar_longitudinal_frequency_cm-1": 1485, "lines": [{"frequency_cm-1": 240, "symmetry": "A (∥ b)", "relative_intensity": 0, "raman_active": true, "kinetic_energy": "N 69%, P 16%"}, {"frequency_cm-1": 250, "symmetry": "B (⊥ b)", "relative_intensity": 1, "raman_active": true, "kinetic_energy": "N 97%"}, {"frequency_cm-1": 266, "symmetry": "A (∥ b)", "relative_intensity": 2, "raman_active": true, "kinetic_energy": "N 81%"}, {"frequency_cm-1": 297, "symmetry": "A (∥ b)", "relative_intensity": 0, "raman_active": true, "kinetic_energy": "N 39%, Si 31%, P 29%"}, {"frequency_cm-1": 364, "symmetry": "B (⊥ b)", "relative_intensity": 3, "raman_active": true, "kinetic_energy": "N 82%"}, {"frequency_cm-1": 397, "symmetry": "A (∥ b)", "relative_intensity": 9, "raman_active": true, "kinetic_energy": "N 65%, Si 21%"}, {"frequency_cm-1": 429, "symmetry": "B (⊥ b)", "relative_intensity": 3, "raman_active": true, "kinetic_energy": "Si 46%, P 28%, N 26%"}, {"frequency_cm-1": 434, "symmetry": "A (∥ b)", "relative_intensity": 0, "raman_active": true, "kinetic_energy": "N 74%, Si 17%"}, {"frequency_cm-1": 451, "symmetry": "A (∥ b)", "relative_intensity": 0, "raman_active": true, "kinetic_energy": "Si 45%, P 41%"}, {"frequency_cm-1": 455, "symmetry": "B (⊥ b)", "relative_intensity": 15, "raman_active": true, "kinetic_energy": "N 71%, Si 17%"}, {"frequency_cm-1": 508, "symmetry": "A (∥ b)", "relative_intensity": 8, "raman_active": true, "kinetic_energy": "N 62%, Si 20%, P 18%"}, {"frequency_cm-1": 527, "symmetry": "B (⊥ b)", "relative_intensity": 24, "raman_active": true, "kinetic_energy": "N 75%, Si 18%"}, {"frequency_cm-1": 608, "symmetry": "A (∥ b)", "relative_intensity": 2, "raman_active": true, "kinetic_energy": "P 51%, Si 32%, N 17%"}, {"frequency_cm-1": 635, "symmetry": "B (⊥ b)", "relative_intensity": 1, "raman_active": true, "kinetic_energy": "Si 52%, P 41%"}, {"frequency_cm-1": 707, "symmetry": "B (⊥ b)", "relative_intensity": 0, "raman_active": true, "kinetic_energy": "P 55%, Si 39%"}, {"frequency_cm-1": 768, "symmetry": "B (⊥ b)", "relative_intensity": 3, "raman_active": true, "kinetic_energy": "N 37%, Si 33%, P 30%"}, {"frequency_cm-1": 806, "symmetry": "A (∥ b)", "relative_intensity": 46, "raman_active": true, "kinetic_energy": "N 54%, Si 25%, P 21%", "motion": "stretches Si–N and P–N"}, {"frequency_cm-1": 834, "symmetry": "A (∥ b)", "relative_intensity": 11, "raman_active": true, "kinetic_energy": "N 54%, P 23%, Si 23%", "motion": "stretches Si–N and P–N"}, {"frequency_cm-1": 866, "symmetry": "B (⊥ b)", "relative_intensity": 41, "raman_active": true, "kinetic_energy": "N 83%", "motion": "stretches Si–N and P–N"}, {"frequency_cm-1": 887, "symmetry": "B (⊥ b)", "relative_intensity": 95, "raman_active": true, "kinetic_energy": "N 74%, P 21%", "motion": "stretches P–N and Si–N"}, {"frequency_cm-1": 904, "symmetry": "A (∥ b)", "relative_intensity": 45, "raman_active": true, "kinetic_energy": "N 73%, Si 21%", "motion": "stretches Si–N"}, {"frequency_cm-1": 934, "symmetry": "A (∥ b)", "relative_intensity": 9, "raman_active": true, "kinetic_energy": "N 87%", "motion": "stretches P–N"}, {"frequency_cm-1": 967, "symmetry": "B (⊥ b)", "relative_intensity": 19, "raman_active": true, "kinetic_energy": "N 89%", "motion": "stretches Si–N and P–N"}, {"frequency_cm-1": 1001, "symmetry": "A (∥ b)", "relative_intensity": 0, "raman_active": true, "kinetic_energy": "N 85%", "motion": "stretches P–N and Si–N"}, {"frequency_cm-1": 1008, "symmetry": "B (⊥ b)", "relative_intensity": 20, "raman_active": true, "kinetic_energy": "N 85%", "motion": "stretches P–N"}, {"frequency_cm-1": 1328, "symmetry": "B (⊥ b)", "relative_intensity": 100, "raman_active": true, "kinetic_energy": "N 84%", "motion": "stretches P–N and Si–N"}, {"frequency_cm-1": 1333, "symmetry": "A (∥ b)", "relative_intensity": 0, "raman_active": true, "kinetic_energy": "N 83%", "motion": "stretches P–N and Si–N"}]}, "ground_state": {"method": "r²SCAN", "program": "dft", "energy_above_hull_meV_per_atom": 10, "magnetic_order": "none"}, "notes_on_the_results": {"notes": ["The second strongest line, at 887 cm⁻¹, is 95% as strong as the strongest, so a small error could make them change places.", "The Born charges, as means over directions and each element's atoms, are 3.57 for Si, 3.88 for P and −2.48 for N. A line's dipole needn't follow from the mean Born charges, since their principal values run from −4.19 to −1.40 for N."]}, "run_times": {"this_property": ["r²SCAN DFPT Γ-point phonons, permittivity and Born charges with their ground state (10 atoms, 96 k-points, further k-points of its own for the field's response): 18 s on 16 vCPUs (Intel Xeon)."]}}